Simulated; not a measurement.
{"formula": "Ga3BN4", "space_group": "Cm", "property": "phonon-limited carrier mobility", "of": {"carriers": "electrons"}, "method": {"name": "An attempt at the iterated Boltzmann equation with all phonons and electron–phonon matrix elements in PBEsol at the structure given, dipoles and quadrupoles included, on bands that our own script fitted to HSE06's, without spin–orbit coupling", "program": "ABINIT 10.8.3, and our DFT code for HSE06's bands", "known_error": "In our tests it found imaginary phonons in several crystals that exist at 300 K, among them halides of silver and thallium, and cubic perovskites."}, "notes": ["The mobility is the ordered model's. Order can split the bands' edges, and scattering by disorder is left out, so the disordered alloy's may be several times lower.", "The remaining notes are on the crystal's structure and ground state.", "The gap in r²SCAN is typically 20 to 30% too narrow, by our tests."], "caution": "The crystal's structure or ground state is in some doubt; see the notes after the results.", "values": {"drift_mobility_300K_cm2_per_V_s": null}, "structure": {"cell": {"a": 11.122, "b": 3.045, "c": 5.264, "beta": 117}, "sites": [["Ga", "2a", 0, 0, 0], ["Ga", "2a", 0.2404, 0, 0.5795], ["Ga", "2a", 0.4822, 0, 0.4809], ["B", "2a", 0.7351, 0, 0.0501], ["N", "2a", 0.0517, 0, 0.3894], ["N", "2a", 0.2871, 0, 0.256], ["N", "2a", 0.5748, 0, 0.8993], ["N", "2a", 0.8011, 0, 0.8373]], "relaxed_in": "r²SCAN", "starting_structure": "an ordered model of a disordered alloy, made by putting other elements into a structure from the Materials Project or the Crystallography Open Database and relaxing it with the learned potential PET-OMat"}, "ground_state": {"method": "r²SCAN", "program": "our DFT code", "energy_above_hull_meV_per_atom": 271, "magnetic_order": "none"}, "notes_on_the_results": {"notes": ["No value is given, since the crystal has imaginary phonons in PBEsol at this structure, which wasn't relaxed in PBEsol. The crystal may distort, or be held by its atoms' own motion, or PBEsol may be wrong at this structure.", "The run's numbers follow all the same, and may be far off. Its mobility at 300 K came out at 25 cm²/(V s) as a mean over directions, with principal values of 12, 28 and 35. The imaginary phonons, which reach about 20i meV, are left out of the scattering. Real phonons near zero energy scatter too strongly, since nothing here stiffens them as the atoms' own motion would at 300 K.", "The electrons lie in one valley at Γ.", "Averaged over the electrons at 300 K, their conductivity mass is 0.30 mₑ as a mean over directions and their density-of-states mass 0.30 mₑ. The mobility and that conductivity mass imply that they lose their momentum every 4.3 fs.", "With PBEsol's gap widened by 1.24 eV to HSE06's, the electronic permittivity is 5.1 as a mean over directions. The highest phonon has 119 meV.", "With a third as many wavevectors for the carriers, the mobility is 17% lower, so a finer mesh would probably raise it further.", "The remaining notes are on the crystal's structure and ground state.", "Another structure of this formula, one from the Materials Project in space group P-43m, lies 45 meV per atom below the crystal."]}, "run_times": {"this_property": ["ABINIT, PBEsol search for band valleys with its ground state (8 atoms): 9.1 min on 32 vCPUs (AMD EPYC).", "ABINIT, PBEsol DFPT electron–phonon coupling with its ground state and iterative Boltzmann mobilities, completed despite an imaginary phonon (8 atoms, 75-point q-mesh, k-meshes up to 62×62×42 near the band edge): 6.7 h on 60 vCPUs (Intel Xeon)."]}}